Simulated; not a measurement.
{"property": "core-level binding energies and their shifts (XPS)", "surface": "bare TiN(100)", "species": "What this step leaves on the surface.", "step": "Dissociative adsorption, on bare TiN(100): SiH₂(NEt₂)₂ dissociates at its bond to NEt₂", "equation": "SiH₂(NEt₂)₂ → SiH₂(NEt₂)* + NEt₂*", "notation": "A star marks what is bound to the surface. NEt₂ is diethylamido.", "molecules": ["SiH₂(NEt₂)₂, bis(diethylamino)silane (BDEAS)"], "structure_from": "r²SCAN+rVV10 in our DFT code relaxed it, after a search with a learned potential. In that functional the step's energy is -1.53 eV, where a negative one is downhill. That doesn't show that the step occurs, and the product may have lower forms.", "series": ["Core levels after a step on several surfaces: SiH₂(NEt₂)₂ dissociates at its bond to NEt₂, changing the surface", "Core levels after a step on bare TiN(100): SiH₂L₂ dissociates at its bond to L, changing the ligand L"], "slab": "The slab was cut from the bulk crystal, with 4 atomic layers. The lowest 2 are held at the bulk's places. Here its cell has 52 Ti, 54 N, Si, 22 H and 8 C in all, on 1.16 nm², which makes 0.86 of the added species per nm².", "definition": "A binding energy is the energy that takes one electron out of that atom's core shell, with the other electrons relaxed and the nuclei held, as in the main line of an X-ray photoelectron spectrum (XPS). It counts from the Fermi level. For a shift from a gas, the clean face's work function is added. A shift is this line less the other, so that a positive one is a higher binding energy. Its initial-state part is the change in the depth of the shell's Kohn–Sham level without a hole, and its final-state part is the rest, which is negative where the hole is better screened. Satellites, multiplets and vibrations are left out.", "method": "Plane-wave PAW DFT in VASP 6.6.1, in r²SCAN, RPBE and PBEsol, all on that one structure, with a cutoff of 450 eV, real-space projectors, Gaussian smearing of 0.15 eV, a Γ-centred 3×3 mesh, and the Coulomb kernel cut off across the vacuum. The PAW files are Ti_sv, N_GW, Si_GW, H and C. Each energy is the difference of two self-consistent total energies, with and without the hole (ΔSCF). The hole is spherical and has no spin, and the rest of the core is frozen. The runs have no spin. The electron goes to the Fermi level. Our own classical correction, for a charge and its mirror image with the calculated dipole, takes out the repulsion of the hole's periodic images. Charges are Bader's, from critic2, and count the hole's own. They're only a rough guide to a shift, since a hole makes its atom's basin swell, and the border between two atoms of one element moves easily. So a species' gain of Bader electrons overstates what the hole draws from the slab, most of all where its atom is bonded to the surface. A bond here is a distance within about 0.4 Å of the sum of two covalent radii. For H that is 0.3 Å, so a line's fragment may be named without an H that bridges to the surface.", "scale": "The calculation gives only differences, so each functional is made to match one measured line of each element, which no shift depends on: Si 2p3/2 at 107.1 eV in SiH4 gas (our estimate from the 107.3 eV that Ozaki et al., 2016 give for Si 2p, which we take for the doublet's centre); N 1s at 405.52 eV in NH3 gas (as given by Jana and Herbert, 2023); C 1s at 290.84 eV in CH4 gas (as given by Wang and Chong, 2025); Ti 2p3/2 at 453.8 eV from the Fermi level in titanium (as given by the X-Ray Data Booklet).", "known_errors": "Our lab check was on faces of metals, clean and with atoms or small molecules. r²SCAN missed 19 measured shifts of the substrate's own top atoms by 0.07 eV on average, or 20% of their mean size (RPBE by 0.06 eV and PBEsol by 0.06 eV), and by 0.1 at most, and had the right sign in 15 of the 15 of 0.2 eV or more. It missed 34 binding energies by 0.20 eV on average, or 0.05% (RPBE by 0.26 eV and PBEsol by 0.27 eV), and by 0.7 at most. In a change of those from one species or surface to another it missed by 0.29 eV, or 23% of the changes' mean size. That met our own marks. It had no case like this one, with such a species on this sort of substrate, so these values' errors may be larger. The scale of Ti is set in a metallic crystal, and carries over to other materials less well. On such scales r²SCAN's binding energies of gases were off from measurements by -0.1 to +0.1 eV for Sn, -1.2 to -0.3 eV for Ti, -1.1 to -0.3 eV for Cr, +0.3 to +0.4 eV for Fe and +0.2 to +0.9 eV for Co (at most 0.3%), and no other element was tested. A distance between such a line and another element's has that error too, and shifts between like compounds should be surer. On the molecules by which we chose the PAW files, r²SCAN's shifts differed on average from those of all-electron PySCF, whose whole core relaxes, by 0.18 eV for Si (7%; 6 molecules; 0.11 eV in the final-state part alone), 0.04 eV for N (1%; 8 molecules; 0.02 eV in the final-state part alone), 0.05 eV for C (1%; 10 molecules; 0.03 eV in the final-state part alone) and 0.09 eV for Ti (3%; 3 molecules; 0.10 eV in the final-state part alone). In tests on Al, Cu or Ru, a line moved by 0.02 eV on average and 0.07 at most with the holes twice as far apart, at the same coverage (6 holes, in PBEsol); by 0.01 eV on average and 0.02 at most with a finer k-mesh (6 holes, in PBEsol); by 0.04 eV on average and 0.14 at most with a cutoff of 600 eV and exact projectors (6 holes, in r²SCAN). At the top of a tall species the holes' distance moved one by 0.11 eV. No thicker slab of a metal was tested. No shift of a surface species from a free molecule was checked against measurements, and such a one also has the error of the face's vacuum level. The lines are for this coverage, and include the field of the species in the other cells. In three PBEsol tests outside metals, a quarter of the coverage moved a line by 0.14 to 0.37 eV, or 14 to 27% of the species' change to the vacuum level. A line also depends on its structure: bonds 0.02 Å shorter moved one molecule's Hf 4f by 0.22 eV.", "doubts_on_the_structure": ["The program warned of the electronic state or energy of the path's end (density in vacuum)."], "substrate": {"about": "Its own lines are of a hole in a supercell of 128 atoms of the bulk crystal, at the slab's calculated lattice. The scales' crystals have lattices of their own, so even a pure metal's line can differ a little from the one that sets its scale.", "binding_energy_eV": {"Ti 2p3/2": {"r²SCAN": 454.73, "RPBE": 454.75, "PBEsol": 454.76}, "N 1s": {"r²SCAN": 397.22, "RPBE": 397.22, "PBEsol": 397.43}}, "clean_face's_work_function_eV": {"r²SCAN": 2.71, "RPBE": 2.63, "PBEsol": 2.91}, "work_function_with_the_species_in_r²SCAN_eV": 2.35}, "lines": [{"line": "Si 2p3/2", "atom": "Si1", "which_is": "Si in C4H12NSi, bonded to 2 H and N, and to N of the surface", "atoms_like_it_with_itself": 1, "bond_lengths_ang": {"H": [1.49, 1.53], "N": [1.75], "surface N": [1.7]}, "height_over_the_clean_face's_outermost_heavy_atom_ang": 1.8, "doubt": "With a hole in every cell the work function is under 2 eV, so the species probably draws too many electrons. In one such test, putting the holes twice as far apart cut those by 30%, and the line by 0.11 eV.", "binding_energy_eV": {"r²SCAN": 102.05, "RPBE": 101.92, "PBEsol": 101.84}, "shifts": [{"from": "free SiH2(NEt2)2's Si bonded to 2 H and 2 N", "eV": {"r²SCAN": -1.37, "RPBE": -1.48, "PBEsol": -1.32}, "initial-state_part_in_r²SCAN_eV": 1.01, "final-state_part_in_r²SCAN_eV": -2.38}], "in_r²SCAN": {"bader_charge_without_and_with_the_hole_e": [2.81, 2.14], "species'_gain_of_bader_electrons_with_the_hole": 0.85, "correction_for_the_hole's_images_already_included_eV": -0.01}}, {"line": "N 1s", "atom": "N2", "which_is": "N in C4H10N, bonded to 2 C, and to Ti of the surface", "atoms_like_it_with_itself": 1, "bond_lengths_ang": {"C": [1.44, 1.45], "surface Ti": [1.98]}, "height_over_the_clean_face's_outermost_heavy_atom_ang": 2.1, "doubt": "With a hole in every cell the work function is under 2 eV, so the species probably draws too many electrons. In one such test, putting the holes twice as far apart cut those by 30%, and the line by 0.11 eV.", "binding_energy_eV": {"r²SCAN": 397.85, "RPBE": 397.8, "PBEsol": 397.91}, "shifts": [{"from": "the substrate's own line", "eV": {"r²SCAN": 0.63, "RPBE": 0.58, "PBEsol": 0.48}, "initial-state_part_in_r²SCAN_eV": -0.32, "final-state_part_in_r²SCAN_eV": 0.95}, {"from": "free SiH2(NEt2)2's N bonded to 2 C and Si", "eV": {"r²SCAN": -2.98, "RPBE": -3.05, "PBEsol": -2.89}, "initial-state_part_in_r²SCAN_eV": -0.5, "final-state_part_in_r²SCAN_eV": -2.48}], "in_r²SCAN": {"bader_charge_without_and_with_the_hole_e": [-1.26, -1.19], "species'_gain_of_bader_electrons_with_the_hole": 0.53, "correction_for_the_hole's_images_already_included_eV": -0.03}}, {"line": "C 1s", "atom": "C3", "which_is": "C in C4H10N, bonded to 2 H, N and C", "atoms_like_it_with_itself": 2, "bond_lengths_ang": {"H": [1.1, 1.1], "N": [1.45], "C": [1.53]}, "height_over_the_clean_face's_outermost_heavy_atom_ang": 2.9, "doubt": "With a hole in every cell the work function is under 2 eV, so the species probably draws too many electrons. In one such test, putting the holes twice as far apart cut those by 30%, and the line by 0.11 eV.", "binding_energy_eV": {"r²SCAN": 286.33, "RPBE": 286.24, "PBEsol": 286.18}, "shifts": [{"from": "free SiH2(NEt2)2's C bonded to 2 H, N and C", "eV": {"r²SCAN": -2.12, "RPBE": -2.21, "PBEsol": -2.1}, "initial-state_part_in_r²SCAN_eV": -0.08, "final-state_part_in_r²SCAN_eV": -2.04}], "in_r²SCAN": {"bader_charge_without_and_with_the_hole_e": [0.5, -0.71], "species'_gain_of_bader_electrons_with_the_hole": 0.53, "range_of_the_like_atoms'_initial-state_shifts_from_this_one_eV": [0.0, 0.06], "correction_for_the_hole's_images_already_included_eV": -0.04}}, {"line": "N 1s", "atom": "N4", "which_is": "N in C4H12NSi, bonded to 2 C and Si, and to Ti of the surface", "atoms_like_it_with_itself": 1, "bond_lengths_ang": {"C": [1.48, 1.48], "Si": [1.75], "surface Ti": [2.53]}, "height_over_the_clean_face's_outermost_heavy_atom_ang": 2.4, "doubt": "With a hole in every cell the work function is under 2 eV, so the species probably draws too many electrons. In one such test, putting the holes twice as far apart cut those by 30%, and the line by 0.11 eV.", "binding_energy_eV": {"r²SCAN": 400.04, "RPBE": 399.95, "PBEsol": 400.0}, "shifts": [{"from": "the substrate's own line", "eV": {"r²SCAN": 2.82, "RPBE": 2.73, "PBEsol": 2.57}, "initial-state_part_in_r²SCAN_eV": 1.34, "final-state_part_in_r²SCAN_eV": 1.48}, {"from": "free SiH2(NEt2)2's N bonded to 2 C and Si", "eV": {"r²SCAN": -0.79, "RPBE": -0.91, "PBEsol": -0.8}, "initial-state_part_in_r²SCAN_eV": 1.16, "final-state_part_in_r²SCAN_eV": -1.95}], "in_r²SCAN": {"bader_charge_without_and_with_the_hole_e": [-1.53, -1.33], "species'_gain_of_bader_electrons_with_the_hole": 0.49, "correction_for_the_hole's_images_already_included_eV": -0.04}}, {"line": "C 1s", "atom": "C5", "which_is": "C in C4H12NSi, bonded to 3 H and C", "atoms_like_it_with_itself": 2, "bond_lengths_ang": {"H": [1.09, 1.09, 1.1], "C": [1.52]}, "height_over_the_clean_face's_outermost_heavy_atom_ang": 3.2, "doubt": "With a hole in every cell the work function is under 2 eV, so the species probably draws too many electrons. In one such test, putting the holes twice as far apart cut those by 30%, and the line by 0.11 eV.", "binding_energy_eV": {"r²SCAN": 286.26, "RPBE": 286.15, "PBEsol": 286.05}, "shifts": [{"from": "free SiH2(NEt2)2's C bonded to 3 H and C", "eV": {"r²SCAN": -1.23, "RPBE": -1.39, "PBEsol": -1.27}, "initial-state_part_in_r²SCAN_eV": 0.58, "final-state_part_in_r²SCAN_eV": -1.81}], "in_r²SCAN": {"bader_charge_without_and_with_the_hole_e": [-0.02, -1.14], "species'_gain_of_bader_electrons_with_the_hole": 0.57, "correction_for_the_hole's_images_already_included_eV": -0.02}}, {"line": "C 1s", "atom": "C6", "which_is": "C in C4H12NSi, bonded to 2 H, N and C", "atoms_like_it_with_itself": 2, "bond_lengths_ang": {"H": [1.09, 1.09], "N": [1.48], "C": [1.52]}, "height_over_the_clean_face's_outermost_heavy_atom_ang": 3.2, "doubt": "With a hole in every cell the work function is under 2 eV, so the species probably draws too many electrons. In one such test, putting the holes twice as far apart cut those by 30%, and the line by 0.11 eV.", "binding_energy_eV": {"r²SCAN": 287.12, "RPBE": 287.01, "PBEsol": 286.93}, "shifts": [{"from": "free SiH2(NEt2)2's C bonded to 2 H, N and C", "eV": {"r²SCAN": -1.33, "RPBE": -1.44, "PBEsol": -1.35}, "initial-state_part_in_r²SCAN_eV": 0.4, "final-state_part_in_r²SCAN_eV": -1.73}], "in_r²SCAN": {"bader_charge_without_and_with_the_hole_e": [0.35, -0.77], "species'_gain_of_bader_electrons_with_the_hole": 0.52, "range_of_the_like_atoms'_initial-state_shifts_from_this_one_eV": [0.0, 0.18], "correction_for_the_hole's_images_already_included_eV": -0.06}}, {"line": "C 1s", "atom": "C7", "which_is": "C in C4H10N, bonded to 3 H and C", "atoms_like_it_with_itself": 2, "bond_lengths_ang": {"H": [1.09, 1.09, 1.09], "C": [1.53]}, "height_over_the_clean_face's_outermost_heavy_atom_ang": 3.5, "doubt": "With a hole in every cell the work function is under 2 eV, so the species probably draws too many electrons. In one such test, putting the holes twice as far apart cut those by 30%, and the line by 0.11 eV.", "binding_energy_eV": {"r²SCAN": 285.83, "RPBE": 285.72, "PBEsol": 285.67}, "shifts": [{"from": "free SiH2(NEt2)2's C bonded to 3 H and C", "eV": {"r²SCAN": -1.67, "RPBE": -1.81, "PBEsol": -1.65}, "initial-state_part_in_r²SCAN_eV": 0.06, "final-state_part_in_r²SCAN_eV": -1.73}], "in_r²SCAN": {"bader_charge_without_and_with_the_hole_e": [0.07, -1.11], "species'_gain_of_bader_electrons_with_the_hole": 0.59, "range_of_the_like_atoms'_initial-state_shifts_from_this_one_eV": [0.0, 0.09], "correction_for_the_hole's_images_already_included_eV": -0.03}}, {"line": "Ti 2p3/2", "atom": "Ti8", "which_is": "surface Ti bonded to 5 N, and to N of the species", "atoms_like_it_with_itself": 2, "bond_lengths_ang": {"N": [2.0, 2.06, 2.13, 2.13, 2.27], "species N": [2.53]}, "height_over_the_clean_face's_outermost_heavy_atom_ang": -0.1, "binding_energy_eV": {"r²SCAN": 454.78, "RPBE": 454.78, "PBEsol": 454.79}, "shifts": [{"from": "the substrate's own line", "eV": {"r²SCAN": 0.05, "RPBE": 0.02, "PBEsol": 0.03}, "initial-state_part_in_r²SCAN_eV": 0.16, "final-state_part_in_r²SCAN_eV": -0.11}], "in_r²SCAN": {"bader_charge_without_and_with_the_hole_e": [1.82, 1.44], "range_of_the_like_atoms'_initial-state_shifts_from_this_one_eV": [0.0, 0.29], "correction_for_the_hole's_images_already_included_eV": 0.0}}, {"line": "N 1s", "atom": "N9", "which_is": "surface N bonded to 5 Ti, and to Si of the species", "atoms_like_it_with_itself": 1, "bond_lengths_ang": {"Ti": [2.23, 2.24, 2.27, 2.27, 2.28], "species Si": [1.7]}, "height_over_the_clean_face's_outermost_heavy_atom_ang": 0.2, "binding_energy_eV": {"r²SCAN": 397.86, "RPBE": 397.79, "PBEsol": 397.96}, "shifts": [{"from": "the substrate's own line", "eV": {"r²SCAN": 0.64, "RPBE": 0.57, "PBEsol": 0.53}, "initial-state_part_in_r²SCAN_eV": 0.28, "final-state_part_in_r²SCAN_eV": 0.36}], "in_r²SCAN": {"bader_charge_without_and_with_the_hole_e": [-2.12, -1.69], "correction_for_the_hole's_images_already_included_eV": 0.0}}, {"line": "Ti 2p3/2", "atom": "Ti10", "which_is": "surface Ti bonded to 5 N and H", "atoms_like_it_with_itself": 1, "bond_lengths_ang": {"N": [2.01, 2.04, 2.12, 2.14, 2.28], "H": [2.16]}, "height_over_the_clean_face's_outermost_heavy_atom_ang": -0.1, "binding_energy_eV": {"r²SCAN": 454.6, "RPBE": 454.63, "PBEsol": 454.63}, "shifts": [{"from": "the substrate's own line", "eV": {"r²SCAN": -0.12, "RPBE": -0.12, "PBEsol": -0.12}, "initial-state_part_in_r²SCAN_eV": -0.08, "final-state_part_in_r²SCAN_eV": -0.04}], "in_r²SCAN": {"bader_charge_without_and_with_the_hole_e": [1.75, 1.37], "correction_for_the_hole's_images_already_included_eV": 0.0}}], "agreement_of_the_functionals": {"shifts_whose_sign_they_agree_on": 11, "shifts_whose_sign_they_disagree_on": 0, "other_shifts_within_0.1_eV_of_zero_in_one_or_more": 1, "their_mean_span": "0.13 eV, or 10% of the shifts' mean size"}, "clean_face's_top_atoms'_binding_energies_in_r²SCAN_eV": ["N bonded to 5 Ti, 0.0 Å deep: 396.83", "Ti bonded to 5 N, 0.2 Å deep: 454.80", "N bonded to 6 Ti, 2.2 Å deep: 397.44", "Ti bonded to 6 N, 2.2 Å deep: 454.55"], "structure": {"about": "In Å, with z along the outward normal. The atoms with lines are numbered, and the rest of the species and the slab's nearest atoms follow.", "cell_ang": [[10.77, 0.0, 0.0], [0.0, 10.77, 0.0], [0.0, 0.0, 22.0]], "atoms": ["Si1 0.00 0.00 0.00", "N2 6.28 1.57 0.32", "C3 7.01 2.58 1.05", "N4 1.52 0.66 0.58", "C5 2.74 2.66 1.43", "C6 2.33 -0.28 1.38", "C7 6.12 3.65 1.69", "Ti8 2.04 0.76 -1.89", "N9 -0.18 0.34 -1.66", "Ti10 0.27 -1.87 -1.95", "H 0.15 -1.51 0.18", "H -1.15 0.45 0.84", "C 6.95 -0.50 1.59", "C 5.85 0.46 1.14", "H 7.45 -0.94 0.72", "H 7.70 -0.01 2.20", "H 6.52 -1.32 2.18", "H 5.11 -0.12 0.58", "H 5.32 0.83 2.04", "H 7.64 2.13 1.83", "H 7.72 3.07 0.37", "H 6.72 4.41 2.18", "H 5.45 3.21 2.44", "H 5.50 4.13 0.93", "C 1.75 -0.61 2.75", "C 1.40 2.00 1.20", "H 0.75 -1.04 2.67", "H 1.69 0.27 3.39", "H 2.38 -1.34 3.26", "H 3.33 0.15 1.50", "H 2.45 -1.19 0.79", "H 0.81 2.61 0.51", "H 0.84 1.94 2.14", "H 3.25 2.27 2.31", "H 3.42 2.49 0.58", "H 2.62 3.74 1.57", "Ti 6.05 1.59 -1.65", "N 4.01 1.16 -1.81", "N 0.69 -3.84 -1.80", "N 0.27 -1.75 -3.98", "N 1.94 0.74 -3.95", "N -1.82 -2.16 -1.82", "N 2.34 -1.34 -1.82", "N 1.51 2.82 -1.83", "Ti -0.57 2.51 -1.99", "Ti -2.35 -0.09 -1.98", "Ti -0.14 0.32 -3.93", "N -2.61 1.99 -1.88", "Ti -3.06 4.06 -1.98", "Ti 3.59 3.25 -1.97", "Ti 4.44 -0.93 -1.97", "N -4.30 -0.52 -1.85", "N -5.11 3.66 -1.85", "Ti 0.68 -3.80 -3.97", "Ti 4.01 1.16 -3.97", "Ti -1.79 -2.15 -3.97", "Ti 2.32 -1.31 -3.95", "Ti -1.41 -4.26 -1.97", "Ti 1.53 2.78 -3.97", "Ti 2.77 -3.41 -1.97"]}, "run_times": ["the ground state of a slab in VASP, in PBEsol and then RPBE and then r²SCAN (137 atoms): 4,324 s on 16 vCPUs (AMD EPYC).", "a core hole of a slab in VASP, in PBEsol and then RPBE and then r²SCAN, 10 runs (137 atoms): 3,194 to 5,802 s each on 16 vCPUs (AMD EPYC, Intel Xeon)."]}